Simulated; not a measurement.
{"formula": "LiAlGe", "space_group": "F-43m", "property": "point defect", "of": {"defect": "Ge on Al's site"}, "method": {"name": "r²SCAN supercell at one k-point, searched from several starting structures in PBEsol, corrected for its size, and set against HSE06's band edges", "program": "VASP 6.6.1, with our DFT code for the band edges and the permittivity, and pydefect 0.10.1 for the correction"}, "notes": ["Charges from +1 to −1 were calculated, in a supercell of 48 atoms whose images lie 10.3 Å apart. There, at one mean-value k-point, away from Γ, VASP relaxed eleven defect structures with PBEsol, and then, with r²SCAN, the best at each charge that the defect held. A relaxation stops, often at its first step in the second functional, once it is predicted to gain under 4 meV more in the first or 8 meV in the second, and that gain is counted. One that runs out of steps may have up to 50 meV left. The size correction (after Kumagai and Oba) uses a static permittivity of 16.9.", "Only the nearest neighbours are listed, so longer bonds may be left out."], "caution": "Some of these results are doubtful; see the notes after them.", "values": {"host_band_gap_eV": 0.42, "stable_charges": [1, 0], "transition_levels": [{"charges": "+1/0", "above_valence_band_eV": 0.4, "below_conduction_band_eV": 0.01, "kind": "shallow donor"}], "formation_energy_with_fermi_level_at_valence_band_top_eV": {"+1": 0.41, "0": 0.82}, "formation_energy_with_fermi_level_in_mid_gap_eV": 0.62, "growth_for_these_energies": {"favours_the_defect": "most", "chemical_potentials_from_elements_at_0_K_eV": {"Ge": 0.0, "Al": -0.47}, "in_equilibrium_with": ["elemental Ge", "solid LiGe from the Materials Project"]}, "opposite_growth": {"chemical_potentials_from_elements_at_0_K_eV": {"Ge": -0.69, "Al": 0.0}, "in_equilibrium_with": ["elemental Al", "solid LiAl from the Materials Project"], "adds_to_formation_energy_eV": 1.16}}, "structure": {"cell": {"a": 5.968}, "sites": [["Li", "4a", 0, 0, 0], ["Al", "4b", 0.5, 0.5, 0.5], ["Ge", "4c", 0.25, 0.25, 0.25]], "relaxed_in": "r²SCAN", "starting_structure": "a measured one from the Crystallography Open Database"}, "ground_state": {"method": "r²SCAN", "program": "our DFT code", "energy_above_hull_meV_per_atom": 0, "magnetic_order": "none"}, "notes_on_the_results": {"notes": ["Aligned by the mean electrostatic potential, HSE06's valence-band top lies 0.14 eV below r²SCAN's, and its conduction-band bottom level with r²SCAN's, whose gap is 0.28 eV with the supercell's settings. Unless it is said below, a deep level stays put while those edges move, so its depth changes by that edge's shift.", "The level (+1/0) is shallow: no deeper state of its electron was found by a search that began in PBEsol, and a hydrogen-like model with a calculated band mass of 0.26 free-electron masses binds it by roughly 0.013 eV.", "At a charge of +1, it has 4 Ge at 2.59 Å and 6 Li at 3.00 Å, where Al had 4 Ge at 2.58 Å and 6 Li at 2.98 Å.", "At a charge of −1 the extra electrons spread widely from each of the search's usual starting structures that settled in PBEsol, whose conduction band lies too low. So four distorted starting structures were relaxed again at a k-point where that band lies 0.70 eV higher. The lowest structure that kept those electrons localised was relaxed in r²SCAN at the usual k-point, and kept them there too.", "With the Fermi level at the valence-band top, the formation energy is 2.36 eV at a charge of −1. By these runs that charge is never stable, and in a larger cell the defect may not keep it.", "The remaining notes are on the crystal's structure and ground state.", "Learned potentials relaxed some other structures of this formula and put them higher, and DFT didn't calculate them, so one may still be lower.", "In r²SCAN, a gap as narrow as this crystal's is often half the real one, or less."], "on_the_method": {"known_error": "This sort of defect wasn't checked systematically, but donors' levels deeper than 0.1 eV were 0.4 eV from measured ones on average, and anion vacancies' 0.6 eV; formation energies were 0.5 eV off for Schottky and Frenkel pairs, nearly all in halides, and a like calculation of neutral oxygen vacancies was 0.8 eV off."}}, "run_times": {"this_property": ["Our DFT code, r²SCAN single point (3 atoms, 6×6×6 k-mesh): 4 s on 4 vCPUs (AMD EPYC).", "Our DFT code, HSE06 single point with band energies (3 atoms, 7×7×7 k-mesh, bands at 2 k-points): 19 s on 16 vCPUs (AMD EPYC).", "Our DFT code, r²SCAN single point with band energies (3 atoms, 7×7×7 k-mesh, bands at 4 k-points): 5 s on 4 vCPUs (AMD EPYC).", "Our DFT code, r²SCAN DFPT Γ-point phonons, permittivity and Born charges with their ground state (3 atoms, 7×7×7 k-mesh, 10×10×10 k-mesh for the density and further k-points of its own for the field's response): 20 s on 4 vCPUs (AMD EPYC).", "pydefect, finite-size charge corrections, 11 runs: 2 to 3 s each on 4 vCPUs, summing to 24 s.", "Its runs, timed or not, include those on the perfect crystal, and any on an element, but not those behind its hull of competing phases."]}}